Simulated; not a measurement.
{"formula": "Fe9Ti7O24", "space_group": "P1", "property": "magnetic ground state among collinear orders", "method": {"name": "r²SCAN+U (U = 2.5 eV on Fe and 1.4 eV on Ti)", "program": "dft", "known_error": "On oxides and halides with a U in our tests, it told rightly whether a magnet has a net moment or is an antiferromagnet in 158 of 184, missed measured ordered moments by 0.3 μB on average, and gave an order to 10 of 11 that really have none. Its competing phases and elements may have used any of our builds. Put on one zero, their energies agreed within 0.13 meV per atom in nine of ten, but about one magnetic run in fifty ended in another state."}, "notes": ["The moments are spins alone, and a site's is that within a sphere whose radius is about 0.4 of its atom's shortest bond.", "A label such as Fe1 counts that element's sites, in the structure's order.", "In our tests on oxides, the gap in r²SCAN with a U missed measured ones by 0.5 eV on average, and was about as often too wide as too narrow."], "caution": "Some of these results are doubtful; see the notes after them.", "values": {"magnetic_order": "ferrimagnetic", "kind_of_order_is_decided_in_this_method": false, "net_moment_μB_per_formula_unit": 2.0, "magnetisation_T": 0.055, "site_moments_μB": {"Fe1": 3.41, "Fe2": -3.91, "Fe3": 3.38, "Fe4": 3.38, "Fe5": -3.41, "Fe6": -3.41, "Fe7": 3.4, "Fe8": 3.42, "Fe9": -3.84, "Ti1": 0.04, "Ti4": 0.04, "Ti6": -0.05, "O1": 0.04, "O3": 0.04, "O4": -0.08, "O5": -0.05, "O7": -0.04, "O8": -0.06, "O10": -0.05, "O11": -0.09, "O12": 0.03, "O13": -0.06, "O14": -0.04, "O16": -0.04, "O17": -0.06, "O18": 0.03, "O19": -0.06, "O20": 0.05, "O21": -0.05, "O23": -0.07, "O24": -0.04}, "list_of_orders": [{"order": "spins opposed in all of the Fe2–Fe3 pairs at 2.87 Å, all of the Fe6–Fe8 pairs at 3.00 Å, none of the Fe5–Fe6 pairs at 3.01 Å, none of the Fe3–Fe5 pairs at 3.06 Å, all of the Fe1–Fe9 pairs at 3.67 Å, all of the Fe8–Fe9 pairs at 3.73 Å and all of the Fe2–Fe7 pairs at 3.84 Å", "energy_meV_per_magnetic_atom": -41}, {"order": "the ground state's order (spins opposed in all of the Fe2–Fe3 pairs at 2.87 Å, all of the Fe6–Fe8 pairs at 3.00 Å, none of the Fe5–Fe6 pairs at 3.01 Å, all of the Fe3–Fe5 pairs at 3.06 Å, all of the Fe1–Fe9 pairs at 3.67 Å, all of the Fe8–Fe9 pairs at 3.73 Å and all of the Fe2–Fe7 pairs at 3.84 Å)", "energy_meV_per_magnetic_atom": -41}, {"order": "spins opposed in all of the Fe2–Fe3 pairs at 2.87 Å, none of the Fe6–Fe8 pairs at 3.00 Å, none of the Fe5–Fe6 pairs at 3.01 Å, none of the Fe3–Fe5 pairs at 3.06 Å, all of the Fe1–Fe9 pairs at 3.67 Å, all of the Fe8–Fe9 pairs at 3.73 Å and all of the Fe2–Fe7 pairs at 3.84 Å", "energy_meV_per_magnetic_atom": -41}, {"order": "parallel spins", "energy_meV_per_magnetic_atom": 0}]}, "structure": {"cell": {"a": 5.103, "b": 5.52, "c": 15.081, "alpha": 83.64, "beta": 90.34, "gamma": 90.99}, "sites": [["Fe", "1a", 0, 0, 0], ["Fe", "1a", -0.0025, 0.0003, 0.7459], ["Fe", "1a", 0.0043, 0.5833, 0.6465], ["Fe", "1a", 0.0154, 0.5729, 0.1464], ["Fe", "1a", 0.0041, 0.0045, 0.4989], ["Fe", "1a", 0.5017, 0.0822, 0.3927], ["Fe", "1a", 0.499, 0.5048, 0.7502], ["Fe", "1a", 0.5083, 0.5019, 0.2486], ["Fe", "1a", 0.5194, 0.5035, 1.0026], ["Ti", "1a", 0.0105, 0.5752, 0.8967], ["Ti", "1a", 0.0031, -0.0066, 0.249], ["Ti", "1a", 0.0034, 0.5851, 0.3949], ["Ti", "1a", 0.5044, 0.0835, 0.145], ["Ti", "1a", 0.5012, 0.5034, 0.4989], ["Ti", "1a", 0.513, 0.0794, 0.8931], ["Ti", "1a", 0.51, 0.0886, 0.6429], ["O", "1a", 0.1401, 0.6417, 0.2804], ["O", "1a", 0.1475, 0.641, 0.7829], ["O", "1a", 0.1794, 0.9388, 0.1259], ["O", "1a", 0.1764, 0.9468, 0.6283], ["O", "1a", 0.1898, 0.3109, 0.4449], ["O", "1a", 0.2011, 0.3016, 0.9417], ["O", "1a", 0.306, 0.7679, 0.4509], ["O", "1a", 0.3294, 0.7934, 0.9425], ["O", "1a", 0.3424, 0.1259, 0.2683], ["O", "1a", 0.3515, 0.1281, 0.7805], ["O", "1a", 0.3832, 0.436, 0.1201], ["O", "1a", 0.3682, 0.4366, 0.6149], ["O", "1a", 0.6304, 0.1355, 0.0243], ["O", "1a", 0.6322, 0.1438, 0.5266], ["O", "1a", 0.667, 0.4522, 0.3749], ["O", "1a", 0.6818, 0.4283, 0.8771], ["O", "1a", 0.6948, 0.8175, 0.6928], ["O", "1a", 0.7043, 0.8172, 0.1917], ["O", "1a", 0.8044, 0.2872, 0.6989], ["O", "1a", 0.8236, 0.2701, 0.198], ["O", "1a", 0.8306, 0.9404, 0.8671], ["O", "1a", 0.8326, 0.6435, 0.5169], ["O", "1a", 0.8666, 0.6416, 0.0161], ["O", "1a", 0.869, 0.9399, 0.3636]], "relaxed_in": "r²SCAN+U (U = 2.5 eV on Fe and 1.4 eV on Ti)", "starting_structure": "a calculated one from the Materials Project"}, "ground_state": {"method": "r²SCAN+U", "program": "dft", "energy_above_hull_meV_per_atom": 15}, "notes_on_the_results": {"notes": ["By their coarse meshes of k-points, the list's energies can be several meV off.", "Another structure of this formula, one from the Materials Project in space group P1 too but with its atoms arranged differently, lies 6 meV per atom below the crystal.", "The magnetic order is undecided, since the lowest states are too close to rank with confidence. One of them has opposed spins and no net moment, and the values are for another. Spins are opposed in all of the Fe2–Fe3 pairs at 2.88 Å and in none of the Fe4–Fe8 pairs at 2.95 Å.", "No state is clearly lower than this one, of those found from 54 collinear starts. The list's distances and energies, per Fe, are from rougher runs with fewer k-points, on the structure relaxed from parallel spins. With the two compared states relaxed and with the full k-points, this state lies 43 meV per Fe below parallel spins. The list leaves out further states, from −40 up.", "The electrons with a U may settle in several states, and this is the lowest that a search found in this cell."]}}